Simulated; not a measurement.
{"formula": "NaCrP2O7", "space_group": "P2_1/c", "property": "relaxed structure and formation energy", "method": {"name": "r²SCAN+U (U = 1 eV on Cr)", "program": "dft", "known_error": "On oxides and halides with a U in our tests, it missed measured formation enthalpies by 0.03 eV per atom and volumes by 1% on average. Its competing phases and elements may have used one too. Put on one zero, their energies agreed within 0.13 meV per atom in nine of ten, but about one magnetic run in fifty ended in another state."}, "notes": ["A learned potential took the relaxation's first steps, and DFT finished it. No distortion of lower symmetry was looked for, except any that an order of spins or orbitals brings, so the crystal may be unstable against one.", "The hull is built from a list of measured and predicted phases of these elements, in the same method. Most of those were relaxed by a learned potential and then loosely by DFT, which in a few left the potential's cell as it was.", "The energies of the metals with a U, and of O₂, F₂ and Cl₂, each have a shift that is fitted to measured formation enthalpies.", "A label such as P1 counts that element's sites, in the structure's order.", "The formation energy is relative to bcc Na, Cr's fitted energy, black P (measured enthalpies usually start from red P or else from white P, which lies higher) and O₂'s fitted energy.", "Our list of phases has no other structure of this formula, so none was compared.", "In our tests on oxides, the gap in r²SCAN with a U missed measured ones by 0.5 eV on average, and was about as often too wide as too narrow.", "r²SCAN+U can choose the wrong magnetic order, or give one to a crystal that really has none."], "caution": "Some of these results are doubtful; see the notes after them.", "structure": {"cell": {"a": 7.301, "b": 7.819, "c": 9.499, "beta": 111.74}, "sites": [["Na", "4e", 0.2095, 0.0223, 0.2063], ["Cr", "4e", 0.2412, 0.007, 0.7526], ["P", "4e", 0.1725, 0.7109, 0.9558], ["P", "4e", 0.4253, 0.2457, 0.0444], ["O", "4e", 0.0321, 0.5847, 0.8499], ["O", "4e", 0.1379, 0.6038, 0.4007], ["O", "4e", 0.191, 0.7029, 0.1202], ["O", "4e", 0.3087, 0.2156, 0.8772], ["O", "4e", 0.3145, 0.1334, 0.6064], ["O", "4e", 0.3772, 0.6525, 0.9414], ["O", "4e", 0.4877, 0.0823, 0.1378]], "relaxed_in": "r²SCAN+U (U = 1 eV on Cr)", "before_relaxation": {"source": "a calculated one from the Materials Project", "space_group": "P2_1/c", "cell": {"a": 7.367, "b": 7.982, "c": 9.621, "beta": 111.54}, "sites": [["Na", "4e", 0.2086, 0.0216, 0.2041], ["Cr", "4e", 0.2399, 0.0065, 0.753], ["P", "4e", 0.1729, 0.7106, 0.9558], ["P", "4e", 0.4243, 0.2448, 0.0457], ["O", "4e", 0.0351, 0.5862, 0.8487], ["O", "4e", 0.138, 0.6053, 0.4023], ["O", "4e", 0.1865, 0.7015, 0.1182], ["O", "4e", 0.3065, 0.2131, 0.8801], ["O", "4e", 0.3127, 0.1371, 0.6077], ["O", "4e", 0.3797, 0.6539, 0.9438], ["O", "4e", 0.4884, 0.0848, 0.141]]}}, "values": {"formation_energy_eV_per_atom": -2.527, "energy_above_hull_meV_per_atom": 0, "band_gap_eV": 3.58, "gap_is_direct": false, "least_direct_gap_eV": 3.62, "density_g_per_cm3": 3.28, "volume_Å3_per_atom": 11.45, "magnetic_order": "antiferromagnetic", "kind_of_order_is_decided_in_this_method": false, "net_moment_μB_per_formula_unit": 0.0, "dimensions_of_bonding": 3, "is_polar": false, "nearest_neighbours_Å": {"P–O": 1.5, "Cr–O": 1.93, "Na–O": 2.36}, "neighbours": {"Na": "8 O at 2.36 to 3.05 Å [2 more O at 3.48 Å]", "Cr": "6 O at 1.93 to 2.02 Å [CrO₆ octahedron, angles 85 to 94°]", "P1 and P2": "4 O at 1.50 to 1.62 Å", "O1, O3, O4 and O7": "1 P at 1.51 to 1.53 Å, 1 Cr at 1.96 to 2.02 Å (P–O–Cr 127 to 148°) and 1 Na at 2.36 to 2.62 Å", "O2": "1 P at 1.53 Å, 1 Cr at 2.02 Å (P–O–Cr 126°) and 2 Na at 2.44 and 2.92 Å", "O5": "1 P at 1.50 Å, 1 Cr at 1.93 Å (P–O–Cr 160°) and 1 Na at 3.05 Å", "O6": "2 P at 1.61 and 1.62 Å (133° apart) and 1 Na at 2.52 Å"}, "shortest_distances_of_other_pairs_Å": {"Na–P": 3.08, "Na–Cr": 3.46, "Na–Na": 3.99}, "lowest_mixture_of_other_formulas": [{"formula": "Na3Cr2(PO4)3", "space_group": "C2/c", "share_of_atoms": 0.606, "formation_energy_eV_per_atom": -2.524, "structure_is_by_analogy": true}, {"formula": "CrP3O9", "space_group": "P2_1/c", "share_of_atoms": 0.394, "formation_energy_eV_per_atom": -2.431, "structure_is_from": "the Materials Project"}], "energy_above_that_mixture_meV_per_atom": -39}, "notes_on_the_results": {"notes": ["The lowest orders that were compared lie within 1 meV per magnetic atom of each other, so in this method the crystal would order only below about 10 K, if at all, unless other pairs of spins couple more strongly.", "Through its 8 O, Na shares edges with 1 Na, 2 Cr and 3 P, and corners with 3 Cr and 3 P. Through its 6 O, Cr shares edges with 2 Na, and corners with 3 Na and 6 P. Through its 4 O, P1 shares edges with 2 Na, and corners with 1 Na, 3 Cr and 1 P (P–O–P 133°). Through its 4 O, P2 shares an edge with 1 Na, and corners with 2 Na, 3 Cr and 1 P (P–O–P 133°).", "The relaxed crystal is itself among the listed phases, one from the Materials Project, and the Materials Project or the COD lists a sample in its space group.", "The magnetic order is undecided, since the lowest states are too close to rank with confidence.", "The gap depends on the order: in r²SCAN+U and on the same k-points, another state, with a net moment of 1.5 μB per formula unit, has a gap that is 0.33 eV narrower.", "Occupations of the d shells' natural orbitals, out of 1 for each spin, with U = 1 eV on Cr: Cr, majority 0.98 × 2, 0.97, 0.27 × 2 and minority 0.22 × 2, 0.09, 0.08, 0.07.", "The band gap is indirect, from the zone-boundary point k = (0, 0.5, 0) to the zone-boundary point k = (0.5, 0.5, −0.5). The least direct gap lies at a point near k = (0.45, 0.29, −0.4). Here k is in the reciprocal axes of the conventional cell."]}, "run_times": {"relaxation_and_ground_state": ["The learned potential PET-OMat, first guess at the structure, which DFT may not use (44 atoms): 12 s on 4 vCPUs (Intel Xeon).", "r²SCAN+U single point, 20 runs: from 12 s (44 atoms, 24 k-points, spin-polarised, light settings) to 1.7 min (44 atoms, 80 k-points, spin-polarised) on 16 vCPUs (AMD EPYC), summing to 8.8 min.", "r²SCAN+U relaxation (44 atoms, 24 k-points, spin-polarised, 7 steps): 34 s on 16 vCPUs (AMD EPYC).", "r²SCAN+U single point with band energies, 4 runs (44 atoms, 80 k-points, spin-polarised): from 60 s (bands at 34 k-points) to 1.8 min (bands at 116 k-points) on 16 vCPUs (AMD EPYC), summing to 5.4 min.", "Together these used 4.0 vCPU-hours."]}}